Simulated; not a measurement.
{"material": "amorphous Si₂N₂O", "defect": "Br in place of N", "method": "These results are calculated by density functional theory, in the hybrid HSE06 unless a key names another functional. The film is modelled by 6 periodic cells, with no surface, which were chosen from 32 for a low energy, a wide gap and few dangling bonds. First the learned potential PET-MAD-S 1.6 quenched 1 from the melt at about 60 K/ps, with springs to keep hot anions from pairing; learned NEP potentials quenched 5 from the melt at about 4 K/ps and a chosen density, with springs against gas molecules, and the learned PET-MAD-S 1.6 annealed those. r²SCAN then aged each by keeping whichever of over 100 local disturbances lowered it, and r²SCAN+rVV10 relaxed it to zero stress. Plain r²SCAN then relaxed its atoms once more. Each site is a random N atom of a cell. The film only relaxes about the defect, and isn't melted or annealed with it, so an impurity that was there during growth may be bonded otherwise. Our plane-wave PAW DFT code relaxed each charge at fixed volume and spin, first in r²SCAN (500 eV) from distorted starts and from the neighbouring charges' structures, and then in HSE06 (450 eV) from the best of those, at the k-point (¼, ¼, ¼), with Γ too for the band edges. Spin–orbit coupling and zero-point motion are left out. Charged cells have Kumagai and Oba's correction, and vertical levels that of Gake et al., both in our own code, with the film's dielectric constants from perturbation theory in r²SCAN, at Γ in one to three of its cells.", "known_error": "In our tests, mostly on vacancies, H and main-group guests in oxides and nitrides, a site's thermodynamic level in HSE06 moved by 0.05 eV in VASP at the same structures (root mean square), by 0.2 in a cell four times as large, and by 0.2 with 60% more starts, which moved a mean of six sites by 0.1. Most hardly moved, and a few by 1 eV or more. Those starts moved HSE06's vertical levels by 0.4 eV, and formation energies in both HSE06 and r²SCAN by 0.2, apart from two sites in Si₃N₄. Where we compared them, HSE06's gaps of such cells lay from about 1.5 eV under measured ones (SiO₂ and AlN) to about 1 over (Nb₂O₅), so whether a level near an edge is in a real film's gap isn't settled.", "check_against_measurements": "We found no measured level of an identified defect in an amorphous nitride. In HSE06, eleven vertical levels in amorphous oxides were 0.9 eV from measured absorption, photoemission and detrapping energies (root mean square), which misses our bar of 0.6, though an absorption also has the attraction that these leave out. The error in a change was 1.2 eV, against 2.1 for predicting none. HSE06's thermodynamic levels in two silicate glasses failed against redox potentials in melts: under 80% of pairs were in order, and changes were worse than predicting none. A melt compensates each charge and these cells don't, and the errors follow the defect's charge, by about 1 eV for each unit.", "warnings": ["Some of these results are doubtful; see the notes after them."], "definitions": "A level is the Fermi level at which two relaxed charges are equal in energy, whatever barrier lies between them. A vertical level keeps the atoms of its first charge, and has no attraction between electron and hole. Each method's edges are its own highest filled and lowest empty levels of the same cell with nothing added. They can be tail states, and they and the film's own traps can lie on the miscoordinated atoms that a fast quench leaves. U is the level at which a charge gains an electron less that at which it loses one. It is given only at sites where every carrier is on or beside the defect, so its mean needn't be the difference of the mean levels. A carrier counts as spread if under about half of it lies in a sphere of 15 atoms' volume. So small a cell can't hold a shallow, hydrogen-like state. A state with no unpaired electron is spin-restricted. Each method has its own state of each charge, which is the lowest that it found, except that one with a spread carrier has to be 0.7 eV lower to count, and one with a carrier trapped elsewhere 0.5 eV. Charges that weren't tried can be lower, as the film itself can trap further carriers. A bond is any contact within 0.45 Å of the covalent radii's sum that no third atom bridges at over 80°. Formation energies have the Fermi level at the method's own valence edge, and exchange atoms with solid Br₂ and N₂ molecules. They leave out what the glass itself gained, where undoing the defect shows a gain. An atom's spin or share is that in its Voronoi cell.", "charges_tried": ["+2", "+1", "0", "−1"], "site": "3 of 6", "place_angstrom": [5.84, 3.13, 8.7], "bonds_of_the_N_that_was_there_in_r2scan": "Si at 1.71, Si at 1.75, Si at 1.77 Å", "the_host_cells_atoms_by_number_of_bonds_in_r2scan": {"N": {"2": 1, "3": 42, "4": 1}, "O": {"2": 22}, "Si": {"4": 44}}, "structure_before_relaxing_made_from_the_r2scan_host": {"lattice_angstrom": [[10.882, 0.043, 0.028], [0.043, 10.531, -0.112], [0.028, -0.112, 10.928]], "positions_angstrom": {"N1": [3.54, 1.75, 7.59], "N2": [4.37, 1.35, 4.31], "N3": [6.91, 5.54, 5.62], "N4": [8.77, 7.48, 9.7], "N5": [7.25, 0.51, 3.97], "N6": [9.35, 7.92, 1.51], "N7": [2.83, 6.59, 3.69], "N8": [6.58, 8.0, 3.61], "N9": [4.87, 3.47, 5.88], "N10": [1.33, 0.74, 10.61], "N11": [2.66, 8.43, 6.0], "N12": [3.5, 10.51, 1.54], "N13": [9.22, 5.3, 0.28], "N14": [0.47, 10.29, 5.78], "N15": [8.69, 10.05, 10.65], "N16": [6.85, 6.48, 1.31], "N17": [10.92, 7.11, 3.71], "N18": [3.89, 5.09, 1.37], "N19": [2.04, 6.16, 10.32], "N20": [1.95, 9.88, 8.11], "N21": [6.34, 1.31, 6.62], "N22": [5.47, 5.63, 9.98], "N23": [1.88, 7.98, 1.6], "N24": [10.77, 5.55, 8.6], "N25": [2.93, 4.0, 3.85], "N26": [4.69, 7.68, 1.34], "N27": [8.09, 1.67, 8.77], "N28": [4.8, 7.43, 5.56], "N29": [6.72, 2.89, 4.08], "N30": [7.58, 9.65, 8.17], "N31": [2.05, 2.85, 5.73], "N32": [10.25, -0.04, 8.55], "N33": [5.35, 5.42, 3.75], "N34": [8.02, 5.11, 8.52], "N35": [9.54, 5.86, 6.01], "N36": [0.86, 2.49, 1.92], "N37": [0.3, 8.65, 10.29], "N38": [3.69, 9.12, 3.49], "N39": [1.55, 3.73, 10.6], "N40": [7.3, 3.44, 10.73], "N41": [10.88, 4.27, 4.09], "N42": [4.73, 9.72, 7.41], "N43": [8.96, 3.05, 2.29], "O44": [6.29, 0.71, 10.39], "O45": [0.34, 7.77, 7.07], "O46": [1.95, 0.72, 3.89], "O47": [6.03, 8.27, 9.91], "O48": [2.86, 8.91, 10.51], "O49": [10.34, 1.63, 4.09], "O50": [3.95, 7.26, 8.25], "O51": [1.28, 5.48, 6.0], "O52": [9.19, 1.22, 6.46], "O53": [0.64, 2.01, 7.7], "O54": [7.22, 1.41, 1.57], "O55": [8.78, 5.78, 3.1], "O56": [8.95, 8.87, 4.18], "O57": [8.04, 3.49, 6.53], "O58": [10.03, 2.57, 10.71], "O59": [1.28, 5.42, 1.89], "O60": [6.84, 9.31, 5.75], "O61": [6.55, 7.17, 7.9], "O62": [6.74, 9.43, 1.44], "O63": [3.84, 0.51, 9.84], "O64": [0.08, 9.72, 2.98], "O65": [2.2, 4.15, 8.12], "Si66": [9.97, 5.73, 4.25], "Si67": [1.35, 4.88, 9.32], "Si68": [1.69, 7.78, 10.83], "Si69": [1.44, 6.79, 2.74], "Si70": [4.1, 8.18, 6.9], "Si71": [7.39, 8.16, 8.93], "Si72": [6.05, 1.45, 4.75], "Si73": [6.26, 7.97, 1.94], "Si74": [8.14, 5.13, 6.73], "Si75": [8.88, 3.58, 0.58], "Si76": [2.27, 5.05, 0.65], "Si77": [10.57, 2.9, 3.01], "Si78": [2.83, 0.15, 0.1], "Si79": [5.19, 6.1, 0.76], "Si80": [2.08, 2.7, 7.38], "Si81": [3.43, 8.73, 1.81], "Si82": [6.05, 4.27, 4.82], "Si83": [6.04, 6.73, 4.68], "Si84": [7.97, 2.02, 7.12], "Si85": [0.76, 10.09, 9.39], "Si86": [3.78, 5.25, 3.12], "Si87": [1.28, 9.05, 6.69], "Si88": [0.08, 6.16, 6.92], "Si89": [3.43, 7.88, 4.6], "Si90": [3.47, 0.17, 8.29], "Si91": [5.33, 7.04, 9.05], "Si92": [7.73, 2.02, 2.98], "Si93": [10.62, 0.82, 7.11], "Si94": [6.78, 2.12, 9.77], "Si95": [1.5, 4.24, 4.89], "Si96": [6.36, 10.09, 7.05], "Si97": [6.67, 4.49, 9.46], "Si98": [7.17, 0.12, 0.64], "Si99": [3.39, 0.25, 3.37], "Si100": [0.43, 0.3, 4.22], "Si101": [3.54, 2.79, 4.89], "Si102": [10.03, 8.44, 3.06], "Si103": [8.55, 6.32, 1.54], "Si104": [0.7, 2.42, 0.31], "Si105": [5.05, 2.54, 7.3], "Si106": [9.27, 5.8, 9.52], "Si107": [8.68, 0.1, 9.11], "Si108": [9.56, 8.53, 10.86], "Si109": [7.42, 9.37, 4.25], "Br110": [5.84, 3.13, 8.7]}}, "gap_in_hse06_ev": 4.23, "gap_in_r2scan_ev": 3.28, "levels": [{"charges": "+2/+1", "above_valence_edge_in_hse06_ev": -0.47, "below_conduction_edge_in_hse06_ev": 4.7, "above_valence_edge_in_r2scan_ev": -1.34, "notes_on_hse06": ["Here it lies below the valence edge, so charge +2 is at best metastable.", "Here a carrier lies mainly on the film's atoms beyond the defect's first neighbours at charge +1, in a trap that the film has anyway or that the defect made."]}, {"charges": "+1/0", "above_valence_edge_in_hse06_ev": 0.34, "below_conduction_edge_in_hse06_ev": 3.89, "above_valence_edge_in_r2scan_ev": -0.25, "notes_on_hse06": ["Here a carrier lies mainly on the film's atoms beyond the defect's first neighbours at charge +1, in a trap that the film has anyway or that the defect made."]}, {"charges": "0/−1", "above_valence_edge_in_hse06_ev": 3.22, "below_conduction_edge_in_hse06_ev": 1.01, "above_valence_edge_in_r2scan_ev": 2.54, "notes_on_hse06": ["Here a carrier lies mainly on the film's atoms beyond the defect's first neighbours at charge −1, in a trap that the film has anyway or that the defect made."]}], "states_in_hse06": [{"charge": "+2", "unpaired_electrons": 0, "formation_energy_in_r2scan_ev": 4.47, "correction_included_in_hse06_ev": 1.25, "bonds_of_the_added_Br": "Si at 2.27, Si at 2.28 Å", "unpaired_electrons_tried_in_either_method": [0], "starts": {"HSE06": 1, "r²SCAN": 13}, "largest_force_ev_per_angstrom": 0.024, "relaxed_positions_of_atoms_that_moved_over_0.15_angstrom": {"N1": [3.37, 1.54, 7.37], "N13": [8.94, 5.34, 0.15], "N22": [5.75, 5.67, 10.11], "N27": [7.92, 1.71, 8.83], "N34": [8.17, 5.13, 8.57], "N40": [7.33, 3.39, 10.92], "O44": [6.26, 0.71, 10.62], "O50": [4.08, 7.11, 8.27], "O54": [7.56, 1.35, 1.62], "O57": [7.82, 3.5, 6.65], "Si80": [2.0, 2.64, 7.26], "Si91": [5.48, 6.99, 9.05], "Si92": [7.87, 2.0, 3.06], "Si94": [6.79, 2.09, 10.01], "Si97": [7.32, 4.91, 10.07], "Si101": [3.49, 2.78, 4.75], "Si105": [4.85, 2.27, 7.0], "Si106": [9.46, 5.91, 9.41], "Br110": [5.06, 3.23, 9.05]}}, {"charge": "+1", "unpaired_electrons": 1, "carriers": "some trapped elsewhere in the film", "lowest_of_the_charges_tried_at_fermi_levels": "below 0.34 eV", "formation_energy_in_r2scan_ev": 3.13, "correction_included_in_hse06_ev": 0.47, "bonds_of_the_added_Br": "Si at 2.18 Å", "shortest_new_or_shortened_unbridged_contacts_between_the_films_cations": ["Si84–Si107 at 2.51 Å"], "atoms_with_most_spin": [{"atom": "N36", "spin": 0.84, "from_the_added_atom_angstrom": 3.8, "bonds": "Si at 1.72, Si at 1.72 Å"}], "other_minima": [{"uncorrected_energy_over_this_in_hse06_ev": 1.97, "unpaired_electrons": 1}, {"uncorrected_energy_over_this_in_hse06_ev": 2.28, "unpaired_electrons": 1}], "unpaired_electrons_tried_in_either_method": [1], "starts": {"HSE06": 3, "r²SCAN": 20}, "largest_force_ev_per_angstrom": 0.039, "relaxed_positions_of_atoms_that_moved_over_0.15_angstrom": {"N18": [3.83, 5.27, 1.39], "N27": [5.86, 3.05, 8.77], "O44": [6.48, 0.68, 10.24], "O52": [9.25, 1.38, 6.5], "O57": [7.9, 3.45, 6.67], "Si84": [7.98, 1.97, 7.33], "Si94": [6.1, 2.26, 10.33], "Si107": [8.59, 0.27, 9.06], "Br110": [4.49, 2.48, 11.78]}}, {"charge": "0", "unpaired_electrons": 0, "carriers": "on or beside the defect", "lowest_of_the_charges_tried_at_fermi_levels": "above 0.34 eV and below 3.22 eV", "formation_energy_in_r2scan_ev": 2.88, "bonds_of_the_added_Br": "Si at 2.17 Å", "shortest_new_or_shortened_unbridged_contacts_between_the_films_cations": ["Si84–Si107 at 2.50 Å"], "unpaired_electrons_tried_in_either_method": [0, 2], "starts": {"HSE06": 1, "r²SCAN": 37}, "largest_force_ev_per_angstrom": 0.035, "relaxed_positions_of_atoms_that_moved_over_0.15_angstrom": {"N18": [3.82, 5.27, 1.38], "N27": [5.87, 3.05, 8.76], "O44": [6.49, 0.69, 10.25], "O57": [7.91, 3.45, 6.68], "Si84": [7.97, 1.97, 7.34], "Si94": [6.11, 2.27, 10.33], "Si107": [8.6, 0.27, 9.07], "Br110": [4.48, 2.48, 11.75]}}, {"charge": "−1", "unpaired_electrons": 1, "carriers": "some trapped elsewhere in the film", "lowest_of_the_charges_tried_at_fermi_levels": "above 3.22 eV", "formation_energy_in_r2scan_ev": 5.43, "correction_included_in_hse06_ev": 0.11, "bonds_of_the_added_Br": "Si at 2.19 Å", "shortest_new_or_shortened_unbridged_contacts_between_the_films_cations": ["Si84–Si107 at 2.63 Å"], "atoms_with_most_spin": [{"atom": "Si107", "spin": 0.35, "from_the_added_atom_angstrom": 5.4, "bonds": "N at 1.73, N at 1.76, N at 1.81, Si at 2.63 Å"}, {"atom": "Si84", "spin": 0.29, "from_the_added_atom_angstrom": 5.7, "bonds": "O at 1.65, O at 1.66, N at 2.10, Si at 2.63 Å"}], "unpaired_electrons_tried_in_either_method": [1], "starts": {"HSE06": 2, "r²SCAN": 31}, "largest_force_ev_per_angstrom": 0.036, "relaxed_positions_of_atoms_that_moved_over_0.15_angstrom": {"N18": [3.82, 5.28, 1.38], "N27": [5.76, 3.05, 8.8], "O52": [9.23, 1.37, 6.54], "Si84": [8.08, 2.18, 7.38], "Si94": [6.1, 2.21, 10.32], "Si107": [8.63, 0.32, 9.16], "Br110": [4.51, 2.48, 11.81]}}], "notes_on_the_results": {"warnings": ["In Si₃N₄, in both HSE06 and r²SCAN, a longer search lowered a few sites of defects in place of N by 2 eV or more, as the network rebonded about them, so these formation energies are the least settled."]}}